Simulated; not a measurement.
{"formula": "Ca2LaSbO6", "space_group": "P2_1/c", "property": "relaxed structure and formation energy", "method": {"name": "r²SCAN", "program": "dft", "known_error": "On oxides and halides in our tests, it missed measured formation enthalpies by 0.07 eV per atom and volumes by 1% on average. Its competing phases and elements may have used one too. Put on one zero, their energies agreed within 0.13 meV per atom in nine of ten, but about one magnetic run in fifty ended in another state."}, "notes": ["The values with spin–orbit coupling rest on a further run, with no atom moved. All the others leave it out.", "The hull is built from a list of measured and predicted phases of these elements, in the same method. Most of those were relaxed by a learned potential and then loosely by DFT, which in a few left the potential's cell as it was.", "A label such as O1 counts that element's sites, in the structure's order.", "The formation energy is relative to fcc Ca, double hcp La, rhombohedral Sb and O₂ molecules.", "A real form can lie above another if it is made at high pressure or temperature. DFT can also misrank two forms, as r²SCAN puts rutile above anatase, and hcp Co above bcc.", "The gap in r²SCAN is typically 20 to 30% too narrow, by our tests."], "values": {"formation_energy_eV_per_atom": -2.854, "energy_above_hull_meV_per_atom": 64, "cohesive_energy_eV_per_atom": 5.62, "band_gap_eV": 4.29, "gap_is_direct": false, "least_direct_gap_eV": 4.67, "density_g_per_cm3": 5.18, "volume_Å3_per_atom": 14.0, "magnetic_order": "none", "formation_energy_with_spin_orbit_eV_per_atom": -2.851, "band_gap_with_spin_orbit_eV": 4.29, "least_direct_gap_with_spin_orbit_eV": 4.67, "dimensions_of_bonding": 3, "is_polar": false, "nearest_neighbours_Å": {"Sb–O": 1.98, "Ca–O": 2.33, "La–O": 2.33}, "neighbours": {"Ca": "7 O at 2.33 to 2.91 Å [1 more O at 3.22 Å]", "La": "6 O (2 at 2.33, 2 at 2.43 and 2 at 2.45 Å) [LaO₆ octahedron, angles 81 to 99°]", "Sb": "6 O (2 at 1.98, 2 at 2.01 and 2 at 2.02 Å) [SbO₆ octahedron]", "O1": "1 Sb at 2.01 Å, 2 Ca at 2.33 and 2.40 Å and 1 La at 2.45 Å", "O2": "1 Sb at 1.98 Å, 1 La at 2.33 Å and 3 Ca (1 at 2.34, 1 at 2.75 and 1 at 2.91 Å)", "O3": "1 Sb at 2.02 Å, 2 Ca at 2.37 and 2.61 Å and 1 La at 2.43 Å"}, "shortest_distances_of_other_pairs_Å": {"Ca–La": 3.33, "Ca–Sb": 3.41, "Ca–Ca": 3.96}, "lowest_mixture_of_other_formulas": [{"formula": "Ca2La3Sb3O14", "space_group": "R-3m", "share_of_atoms": 0.733, "formation_energy_eV_per_atom": -2.784, "structure_is_by_analogy": true}, {"formula": "CaO", "space_group": "Fm-3m", "share_of_atoms": 0.267, "formation_energy_eV_per_atom": -3.219, "structure_is_from": "the Materials Project"}], "energy_above_that_mixture_meV_per_atom": 46}, "structure": {"cell": {"a": 5.67, "b": 5.984, "c": 10.044, "beta": 124.73}, "sites": [["Ca", "4e", 0.2497, 0.0488, 0.737], ["La", "2a", 0, 0, 0], ["Sb", "2d", 0.5, 0, 0.5], ["O", "4e", 0.1551, 0.0756, 0.278], ["O", "4e", 0.2553, 0.6708, 0.046], ["O", "4e", 0.4191, 0.2249, 0.0838]], "relaxed_in": "r²SCAN", "before_relaxation": {"source": "a calculated one from the Materials Project", "space_group": "P2_1/c", "cell": {"a": 5.776, "b": 5.947, "c": 10.108, "beta": 124.36}, "sites": [["Ca", "4e", 0.2641, 0.0517, 0.7528], ["La", "2a", 0, 0, 0], ["Sb", "2d", 0.5, 0, 0.5], ["O", "4e", 0.154, 0.0534, 0.2745], ["O", "4e", 0.2762, 0.6722, 0.0621], ["O", "4e", 0.4048, 0.2104, 0.0646]]}}, "notes_on_the_results": {"notes": ["DFT reaches this structure both by itself and after a learned potential has taken the relaxation's first steps. No distortion of lower symmetry was looked for, except any that an order of spins or orbitals brings, so the crystal may be unstable against one.", "Through its 7 O, Ca shares a face with 1 La, edges with 3 Ca, 1 La and 3 Sb, and corners with 4 Ca, 2 La and 1 Sb. Through its 6 O, La shares faces with 2 Ca, edges with 2 Ca, and corners with 4 Ca and 6 Sb. Through its 6 O, Sb shares edges with 6 Ca, and corners with 2 Ca and 6 La.", "The crystal lies 64 meV per atom above another structure of this formula, one from the Materials Project in space group Pc. That structure has a formation energy of −2.918 eV per atom and 13.7 Å³ per atom, and is listed with 20 atoms in its primitive cell. On its own mesh of k-points, that structure's gap is 4.7 eV in r²SCAN.", "The relaxed crystal is itself among the listed phases, one from the Materials Project, and the Materials Project or the COD lists a sample in its space group.", "No moments survive from a start with parallel spins.", "The band gap is indirect, from the zone-boundary point k = (0.5, 0, −1) to Γ. The least direct gap lies at Γ. Here k is in the reciprocal axes of the conventional cell."]}, "run_times": {"relaxation_and_ground_state": ["r²SCAN single point, 3 runs (20 atoms): from 9 s (24 k-points) to 19 s (36 k-points, spin-polarised) on 4 vCPUs (AMD EPYC), summing to 40 s.", "r²SCAN single point (20 atoms, 140 k-points): 10 s on 16 vCPUs (AMD EPYC).", "r²SCAN relaxation, 2 runs (20 atoms, 5 steps): 6 s (36 k-points) and 8 s (24 k-points) on 16 vCPUs (AMD EPYC).", "r²SCAN single point with band energies (20 atoms, 36 k-points, bands at 97 k-points): 12 s on 16 vCPUs (AMD EPYC).", "r²SCAN single point with band energies (20 atoms, 36 k-points, bands at 20 k-points): 16 s on 4 vCPUs (AMD EPYC).", "r²SCAN+SOC single point with band energies (20 atoms, 24 k-points, bands at 13 k-points): 15 s on 16 vCPUs (AMD EPYC).", "Together these used 17 vCPU-minutes."]}}